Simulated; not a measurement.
{"material": "amorphous Ti₀.₆Pr₀.₄O₁.₈ on GaN", "family": "amorphous insulators on GaN and silicon carbide", "design": {"channel": "GaN", "host": "Ti", "guest": "Pr", "share": 0.4, "nitrogen": 0}, "what": "one periodic stack of amorphous Ti₀.₆Pr₀.₄O₁.₈ and GaN(0001), with two interfaces", "formula": "Ga120Pr14Ti21H18N120O72", "method": "Quenched from the melt with the learned potential PET-MAD, and partly relaxed in r²SCAN (our DFT code) with the channel's inner planes held. The barriers use this stack's line-up, HSE06 edges for the channel, and dielectric-dependent PBE0 edges for the vibrating glass. The channel is two mirrored halves, whose backs are capped with hydrogen and face each other across a gap.", "check_against_measurements": {"summary": "Barriers for holes were compared with 18 photoemission values from three groups, mostly of simple oxides on GaN. A change of insulator within one group's values was 0.63 eV off, against 1.03 eV for predicting no change, but among the metal oxides alone it was hardly better than predicting no change. Barriers for electrons failed the same check (1.6 eV off, no better than no change), and oxynitrides, the interface's own dipole and the other properties are unchecked.", "properties": {"barrier for holes": {"bar": "missed, with an error in a change of 0.63 eV, where 0.5 was allowed and predicting no change gives 1.03", "least_change_taken_as_resolved": "0.65 eV"}}, "failed": {"barrier for electrons": "an error in a change of 1.63 eV, against a bar of 0.50 and 1.60 for predicting no change"}}, "known_limit": "Against 12 measured cases on GaN and SiC, ten of this method's conduction edges were within about 0.8 eV, as often high as low. MgO's was about 3 eV too low, and that of an oxide of Al and Ti 1.5 eV too high. So a change in the barrier for electrons between insulators was no better than predicting none. Where our DFT code holds a lanthanide's 4f shell in the core, it uses pslibrary's PAW files with an added f projector. That projector was set by agreement with VASP, so a repeat in VASP isn't wholly independent.", "caveats": ["The learned potential treated Pr as La. DFT has Pr with its 4f shell in the core, so the edges leave out any 4f levels.", "By our own rule, a cell is partly crystallised if its cations' strongest Bragg peak is over half a perfect crystal's. Glassy ones have 0.15 to 0.4 of it, and some lie between.", "The hybrid's gaps of these glasses can miss those of real films by about 2 eV either way. Silica's is 9.9 eV against a measured 8.9 (Afanas'ev and Stesmans, 2000), and MgO's barriers on GaN are 2.3 eV for holes and 0.1 for electrons, against a measured 1.2 and 2.8 (Supardan and colleagues, 2019)."], "against_photoemission": "This very pair wasn't compared. In the check's TiO₂ on GaN, the insulator's conduction edge over the channel's valence edge is 0.53 eV above one group's measured value, and the barrier for holes is 0.34 eV above one group's measured value. This design may miss by another amount.", "quench_ps": 13.8, "partly_crystallised": false, "strongest_bragg_peak_of_the_cations": 0.227, "barriers_ev": {"electrons": 1.118, "holes": 0.868}, "r2scan_gap_at_one_k_point_ev": 2.187, "largest_force_left_ev_angstrom": 0.139, "structure_from_learned_potential": {"lattice_angstrom": [[9.567, 5.524, 0.0], [-9.567, 5.524, 0.0], [0.0, 0.0, 45.535]], "sites_fractional": [["Ga", 0.9989, 0.5041, 0.6156], ["Ga", 0.1631, 0.8353, 0.6135], ["Ga", 0.9937, 0.9989, 0.6166], ["Ga", 0.17, 0.3334, 0.6139], ["Ga", 0.3253, 0.6636, 0.6164], ["Ga", 0.332, 0.1659, 0.6153], ["Ga", 0.4975, 0.5008, 0.616], ["Ga", 0.6637, 0.8335, 0.6153], ["Ga", 0.4969, 0.9976, 0.6154], ["Ga", 0.667, 0.3357, 0.617], ["Ga", 0.8288, 0.6678, 0.6157], ["Ga", 0.8319, 0.1667, 0.6197], ["N", 0.164, 0.6692, 0.601], ["N", 0.3329, 0.0015, 0.601], ["N", 0.1628, 0.1618, 0.602], ["N", 0.3338, 0.5011, 0.6012], ["N", 0.4957, 0.8308, 0.6023], ["N", 0.4988, 0.3338, 0.6024], ["N", 0.6628, 0.6659, 0.6017], ["N", 0.8294, 0.0023, 0.6022], ["N", 0.6657, 0.1676, 0.6038], ["N", 0.8309, 0.5022, 0.602], ["N", 0.9939, 0.8333, 0.6017], ["N", 0.0003, 0.3343, 0.6032], ["Ga", 0.1665, 0.6667, 0.5587], ["Ga", 0.3337, 0.0005, 0.5586], ["Ga", 0.1659, 0.1653, 0.559], ["Ga", 0.334, 0.5006, 0.5587], ["Ga", 0.4993, 0.8327, 0.5593], ["Ga", 0.5003, 0.3336, 0.5593], ["Ga", 0.6662, 0.6665, 0.559], ["Ga", 0.8329, 0.001, 0.5595], ["Ga", 0.6673, 0.1671, 0.56], ["Ga", 0.8331, 0.5004, 0.5592], ["Ga", 0.9987, 0.8333, 0.5589], ["Ga", 0.9993, 0.333, 0.5598], ["N", 0.0, 0.5, 0.5451], ["N", 0.1667, 0.8333, 0.5451], ["N", 0.0, 0.0, 0.5451], ["N", 0.1667, 0.3333, 0.5451], ["N", 0.3333, 0.6667, 0.5451], ["N", 0.3333, 0.1667, 0.5451], ["N", 0.5, 0.5, 0.5451], ["N", 0.6667, 0.8333, 0.5451], ["N", 0.5, 0.0, 0.5451], ["N", 0.6667, 0.3333, 0.5451], ["N", 0.8333, 0.6667, 0.5451], ["N", 0.8333, 0.1667, 0.5451], ["Ga", 0.0, 0.5, 0.5021], ["Ga", 0.1667, 0.8333, 0.5021], ["Ga", 0.0, 0.0, 0.5021], ["Ga", 0.1667, 0.3333, 0.5021], ["Ga", 0.3333, 0.6667, 0.5021], ["Ga", 0.3333, 0.1667, 0.5021], ["Ga", 0.5, 0.5, 0.5021], ["Ga", 0.6667, 0.8333, 0.5021], ["Ga", 0.5, 0.0, 0.5021], ["Ga", 0.6667, 0.3333, 0.5021], ["Ga", 0.8333, 0.6667, 0.5021], ["Ga", 0.8333, 0.1667, 0.5021], ["N", 0.1667, 0.6667, 0.488], ["N", 0.3333, 1.0, 0.488], ["N", 0.1667, 0.1667, 0.488], ["N", 0.3333, 0.5, 0.488], ["N", 0.5, 0.8333, 0.488], ["N", 0.5, 0.3333, 0.488], ["N", 0.6667, 0.6667, 0.488], ["N", 0.8333, 1.0, 0.488], ["N", 0.6667, 0.1667, 0.488], ["N", 0.8333, 0.5, 0.488], ["N", 0.0, 0.8333, 0.488], ["N", 1.0, 0.3333, 0.488], ["Ga", 0.1667, 0.6667, 0.4451], ["Ga", 0.3333, 1.0, 0.4451], ["Ga", 0.1667, 0.1667, 0.4451], ["Ga", 0.3333, 0.5, 0.4451], ["Ga", 0.5, 0.8333, 0.4451], ["Ga", 0.5, 0.3333, 0.4451], ["Ga", 0.6667, 0.6667, 0.4451], ["Ga", 0.8333, 1.0, 0.4451], ["Ga", 0.6667, 0.1667, 0.4451], ["Ga", 0.8333, 0.5, 0.4451], ["Ga", 0.0, 0.8333, 0.4451], ["Ga", 1.0, 0.3333, 0.4451], ["N", 0.0, 0.5, 0.431], ["N", 0.1667, 0.8333, 0.431], ["N", 0.0, 0.0, 0.431], ["N", 0.1667, 0.3333, 0.431], ["N", 0.3333, 0.6667, 0.431], ["N", 0.3333, 0.1667, 0.431], ["N", 0.5, 0.5, 0.431], ["N", 0.6667, 0.8333, 0.431], ["N", 0.5, 0.0, 0.431], ["N", 0.6667, 0.3333, 0.431], ["N", 0.8333, 0.6667, 0.431], ["N", 0.8333, 0.1667, 0.431], ["Ga", 0.0, 0.5, 0.388], ["Ga", 0.1667, 0.8333, 0.388], ["Ga", 0.0, 0.0, 0.388], ["Ga", 0.1667, 0.3333, 0.388], ["Ga", 0.3333, 0.6667, 0.388], ["Ga", 0.3333, 0.1667, 0.388], ["Ga", 0.5, 0.5, 0.388], ["Ga", 0.6667, 0.8333, 0.388], ["Ga", 0.5, 0.0, 0.388], ["Ga", 0.6667, 0.3333, 0.388], ["Ga", 0.8333, 0.6667, 0.388], ["Ga", 0.8333, 0.1667, 0.388], ["N", 0.1667, 0.6667, 0.374], ["N", 0.3333, 1.0, 0.374], ["N", 0.1667, 0.1667, 0.374], ["N", 0.3333, 0.5, 0.374], ["N", 0.5, 0.8333, 0.374], ["N", 0.5, 0.3333, 0.374], ["N", 0.6667, 0.6667, 0.374], ["N", 0.8333, 1.0, 0.374], ["N", 0.6667, 0.1667, 0.374], ["N", 0.8333, 0.5, 0.374], ["N", 0.0, 0.8333, 0.374], ["N", 1.0, 0.3333, 0.374], ["H", 0.3333, 1.0, 0.3516], ["H", 0.1667, 0.1667, 0.3516], ["H", 0.3333, 0.5, 0.3516], ["H", 0.5, 0.8333, 0.3516], ["H", 0.6667, 0.6667, 0.3516], ["H", 0.6667, 0.1667, 0.3516], ["H", 0.8333, 0.5, 0.3516], ["H", 0.0, 0.8333, 0.3516], ["H", 1.0, 0.3333, 0.3516], ["Ga", 0.996, 0.4999, 0.9975], ["Ga", 0.1635, 0.8303, 0.0071], ["Ga", 0.0028, 0.9976, 0.0024], ["Ga", 0.163, 0.3309, 0.0018], ["Ga", 0.3359, 0.6648, 0.9977], ["Ga", 0.3326, 0.1716, 0.0038], ["Ga", 0.4975, 0.4975, 0.995], ["Ga", 0.6813, 0.839, 0.9969], ["Ga", 0.5039, 0.0012, 0.006], ["Ga", 0.6628, 0.3355, 0.9992], ["Ga", 0.8319, 0.6652, 0.9995], ["Ga", 0.8328, 0.1666, 0.0001], ["N", 0.1683, 0.6651, 0.0133], ["N", 0.3335, 0.9992, 0.0137], ["N", 0.1638, 0.1659, 0.0166], ["N", 0.3328, 0.4984, 0.0132], ["N", 0.5067, 0.8342, 0.0119], ["N", 0.5002, 0.3374, 0.0149], ["N", 0.6645, 0.6657, 0.0124], ["N", 0.8377, 0.0021, 0.0146], ["N", 0.6656, 0.1703, 0.0146], ["N", 0.8319, 0.4994, 0.0136], ["N", 0.9979, 0.8288, 0.0161], ["N", 0.9968, 0.3353, 0.0138], ["Ga", 0.1666, 0.6637, 0.0571], ["Ga", 0.3337, 0.0011, 0.0587], ["Ga", 0.1656, 0.167, 0.0584], ["Ga", 0.3346, 0.4993, 0.0562], ["Ga", 0.5013, 0.8313, 0.0567], ["Ga", 0.5017, 0.3363, 0.057], ["Ga", 0.6655, 0.6657, 0.0557], ["Ga", 0.8331, 0.9998, 0.0571], ["Ga", 0.6684, 0.1694, 0.0577], ["Ga", 0.8335, 0.5002, 0.0564], ["Ga", 0.9977, 0.8322, 0.0586], ["Ga", 0.9995, 0.3338, 0.0567], ["N", 0.0, 0.5, 0.0711], ["N", 0.1667, 0.8333, 0.0711], ["N", 0.0, 0.0, 0.0711], ["N", 0.1667, 0.3333, 0.0711], ["N", 0.3333, 0.6667, 0.0711], ["N", 0.3333, 0.1667, 0.0711], ["N", 0.5, 0.5, 0.0711], ["N", 0.6667, 0.8333, 0.0711], ["N", 0.5, 0.0, 0.0711], ["N", 0.6667, 0.3333, 0.0711], ["N", 0.8333, 0.6667, 0.0711], ["N", 0.8333, 0.1667, 0.0711], ["Ga", 0.0, 0.5, 0.1141], ["Ga", 0.1667, 0.8333, 0.1141], ["Ga", 0.0, 0.0, 0.1141], ["Ga", 0.1667, 0.3333, 0.1141], ["Ga", 0.3333, 0.6667, 0.1141], ["Ga", 0.3333, 0.1667, 0.1141], ["Ga", 0.5, 0.5, 0.1141], ["Ga", 0.6667, 0.8333, 0.1141], ["Ga", 0.5, 0.0, 0.1141], ["Ga", 0.6667, 0.3333, 0.1141], ["Ga", 0.8333, 0.6667, 0.1141], ["Ga", 0.8333, 0.1667, 0.1141], ["N", 0.1667, 0.6667, 0.1281], ["N", 0.3333, 1.0, 0.1281], ["N", 0.1667, 0.1667, 0.1281], ["N", 0.3333, 0.5, 0.1281], ["N", 0.5, 0.8333, 0.1281], ["N", 0.5, 0.3333, 0.1281], ["N", 0.6667, 0.6667, 0.1281], ["N", 0.8333, 1.0, 0.1281], ["N", 0.6667, 0.1667, 0.1281], ["N", 0.8333, 0.5, 0.1281], ["N", 0.0, 0.8333, 0.1281], ["N", 1.0, 0.3333, 0.1281], ["Ga", 0.1667, 0.6667, 0.1711], ["Ga", 0.3333, 1.0, 0.1711], ["Ga", 0.1667, 0.1667, 0.1711], ["Ga", 0.3333, 0.5, 0.1711], ["Ga", 0.5, 0.8333, 0.1711], ["Ga", 0.5, 0.3333, 0.1711], ["Ga", 0.6667, 0.6667, 0.1711], ["Ga", 0.8333, 1.0, 0.1711], ["Ga", 0.6667, 0.1667, 0.1711], ["Ga", 0.8333, 0.5, 0.1711], ["Ga", 0.0, 0.8333, 0.1711], ["Ga", 1.0, 0.3333, 0.1711], ["N", 0.0, 0.5, 0.1852], ["N", 0.1667, 0.8333, 0.1852], ["N", 0.0, 0.0, 0.1852], ["N", 0.1667, 0.3333, 0.1852], ["N", 0.3333, 0.6667, 0.1852], ["N", 0.3333, 0.1667, 0.1852], ["N", 0.5, 0.5, 0.1852], ["N", 0.6667, 0.8333, 0.1852], ["N", 0.5, 0.0, 0.1852], ["N", 0.6667, 0.3333, 0.1852], ["N", 0.8333, 0.6667, 0.1852], ["N", 0.8333, 0.1667, 0.1852], ["Ga", 0.0, 0.5, 0.2281], ["Ga", 0.1667, 0.8333, 0.2281], ["Ga", 0.0, 0.0, 0.2281], ["Ga", 0.1667, 0.3333, 0.2281], ["Ga", 0.3333, 0.6667, 0.2281], ["Ga", 0.3333, 0.1667, 0.2281], ["Ga", 0.5, 0.5, 0.2281], ["Ga", 0.6667, 0.8333, 0.2281], ["Ga", 0.5, 0.0, 0.2281], ["Ga", 0.6667, 0.3333, 0.2281], ["Ga", 0.8333, 0.6667, 0.2281], ["Ga", 0.8333, 0.1667, 0.2281], ["N", 0.1667, 0.6667, 0.2422], ["N", 0.3333, 1.0, 0.2422], ["N", 0.1667, 0.1667, 0.2422], ["N", 0.3333, 0.5, 0.2422], ["N", 0.5, 0.8333, 0.2422], ["N", 0.5, 0.3333, 0.2422], ["N", 0.6667, 0.6667, 0.2422], ["N", 0.8333, 1.0, 0.2422], ["N", 0.6667, 0.1667, 0.2422], ["N", 0.8333, 0.5, 0.2422], ["N", 0.0, 0.8333, 0.2422], ["N", 1.0, 0.3333, 0.2422], ["H", 0.3333, 1.0, 0.2646], ["H", 0.1667, 0.1667, 0.2646], ["H", 0.3333, 0.5, 0.2646], ["H", 0.5, 0.8333, 0.2646], ["H", 0.6667, 0.6667, 0.2646], ["H", 0.6667, 0.1667, 0.2646], ["H", 0.8333, 0.5, 0.2646], ["H", 0.0, 0.8333, 0.2646], ["H", 1.0, 0.3333, 0.2646], ["O", 0.4318, 0.4453, 0.8243], ["Pr", 0.0275, 0.3567, 0.6807], ["O", 0.6433, 0.3459, 0.9596], ["Ti", 0.4765, 0.2786, 0.9343], ["O", 0.3384, 0.162, 0.6568], ["O", 0.3677, 0.1849, 0.8597], ["O", 0.0047, 0.3766, 0.8324], ["Pr", 0.7709, 0.7165, 0.7527], ["O", 0.2013, 0.3264, 0.6542], ["O", 0.66, 0.0032, 0.9047], ["O", 0.2997, 0.6352, 0.6556], ["O", 0.2676, 0.2242, 0.9139], ["O", 0.46, 0.9735, 0.6558], ["O", 0.7173, 0.8402, 0.7119], ["Ti", 0.8193, 0.843, 0.677], ["O", 0.4572, 0.1177, 0.9246], ["O", 0.34, 0.4553, 0.7077], ["O", 0.4937, 0.7424, 0.8268], ["Ti", 0.0408, 0.7619, 0.8716], ["O", 0.9539, 0.9794, 0.6568], ["O", 0.1307, 0.2951, 0.9613], ["O", 0.871, 0.6564, 0.8481], ["O", 0.3415, 0.6254, 0.896], ["Pr", 0.1293, 0.1445, 0.8722], ["O", 0.5909, 0.0468, 0.8213], ["O", 0.4937, 0.3475, 0.7037], ["Pr", 0.8157, 0.5073, 0.925], ["O", 0.0429, 0.9799, 0.9638], ["O", 0.8551, 0.5537, 0.7658], ["Ti", 0.8148, 0.1016, 0.925], ["O", 0.6622, 0.8193, 0.656], ["O", 0.0222, 0.5532, 0.883], ["O", 0.6844, 0.3747, 0.6573], ["O", 0.4949, 0.496, 0.9549], ["O", 0.809, 0.6771, 0.6579], ["O", 0.7736, 0.3165, 0.8618], ["O", 0.403, 0.08, 0.7091], ["Ti", 0.5746, 0.1675, 0.7948], ["Pr", 0.7134, 0.0301, 0.7357], ["O", 0.9987, 0.517, 0.6555], ["O", 0.5941, 0.3699, 0.9037], ["Ti", 0.8818, 0.8368, 0.9342], ["O", 0.1011, 0.6482, 0.8103], ["Pr", 0.0697, 0.259, 0.7913], ["O", 0.5109, 0.5755, 0.7607], ["O", 0.7524, 0.7257, 0.9094], ["O", 0.9644, 0.0856, 0.7501], ["Pr", 0.174, 0.9021, 0.8029], ["Ti", 0.0817, 0.0352, 0.7309], ["O", 0.2591, 0.309, 0.7618], ["Ti", 0.356, 0.915, 0.7348], ["Ti", 0.3164, 0.3047, 0.6796], ["O", 0.1584, 0.8643, 0.6534], ["Pr", 0.2538, 0.6179, 0.8523], ["O", 0.1876, 0.1751, 0.704], ["O", 0.518, 0.0769, 0.756], ["O", 0.941, 0.8387, 0.7933], ["O", 0.7523, 0.575, 0.7103], ["Ti", 0.6478, 0.4864, 0.6778], ["O", 0.0349, 0.9104, 0.8496], ["O", 0.8026, 0.9407, 0.8348], ["Pr", 0.4596, 0.6974, 0.6881], ["O", 0.1922, 0.189, 0.821], ["Ti", 0.6438, 0.9126, 0.8159], ["O", 0.5201, 0.3235, 0.7581], ["Ti", 0.3235, 0.9858, 0.6726], ["O", 0.7825, 0.1309, 0.9622], ["O", 0.3789, 0.1044, 0.8013], ["O", 0.6744, 0.9061, 0.7778], ["O", 0.8493, 0.1846, 0.6595], ["O", 0.6829, 0.6755, 0.8073], ["Pr", 0.5354, 0.6943, 0.9259], ["O", 0.3414, 0.6609, 0.9583], ["O", 0.7326, 0.8526, 0.9574], ["O", 0.1809, 0.9839, 0.7528], ["O", 0.9636, 0.868, 0.7111], ["O", 0.8853, 0.2831, 0.9109], ["Ti", 0.9541, 0.3651, 0.8724], ["O", 0.965, 0.0549, 0.9183], ["Ti", 0.4092, 0.4042, 0.7416], ["Ti", 0.3884, 0.2523, 0.8242], ["O", 0.2599, 0.7862, 0.7651], ["O", 0.2829, 0.5497, 0.7973], ["O", 0.501, 0.4962, 0.6579], ["O", 0.0181, 0.8051, 0.9085], ["O", 0.5929, 0.311, 0.8188], ["Ti", 0.1532, 0.1552, 0.9451], ["O", 0.7262, 0.2753, 0.7226], ["O", 0.2448, 0.8313, 0.7027], ["O", 0.1156, 0.3512, 0.8809], ["O", 0.03, 0.4333, 0.7679], ["O", 0.8602, 0.6898, 0.9596], ["Ti", 0.5458, 0.2331, 0.7285], ["O", 0.9934, 0.5087, 0.9576], ["O", 0.4819, 0.8655, 0.7244], ["O", 0.3182, 0.1888, 0.9648], ["Pr", 0.0081, 0.6806, 0.6889], ["Ti", 0.4895, 0.5943, 0.8028], ["Ti", 0.1734, 0.6058, 0.7802], ["O", 0.9884, 0.494, 0.7166], ["Pr", 0.5601, 0.1481, 0.8798], ["O", 0.7619, 0.2707, 0.7804], ["Ti", 0.8548, 0.8024, 0.8279], ["Pr", 0.1588, 0.4865, 0.9288], ["O", 0.2137, 0.8132, 0.8585], ["Ti", 0.8688, 0.4195, 0.7477], ["Pr", 0.8424, 0.4622, 0.8187]]}, "structure_after_r2scan": {"lattice_angstrom": [[9.567, 5.524, 0.0], [-9.567, 5.524, 0.0], [0.0, 0.0, 45.535]], "sites_fractional": [["Ga", 0.9997, 0.5077, 0.6155], ["Ga", 0.1643, 0.8367, 0.6141], ["Ga", 0.9938, 0.999, 0.6172], ["Ga", 0.1713, 0.3334, 0.6144], ["Ga", 0.3255, 0.6632, 0.6175], ["Ga", 0.333, 0.1669, 0.6157], ["Ga", 0.4993, 0.5023, 0.6162], ["Ga", 0.6649, 0.8345, 0.6159], ["Ga", 0.4977, 0.9985, 0.616], ["Ga", 0.6683, 0.3374, 0.6172], ["Ga", 0.8304, 0.6691, 0.6161], ["Ga", 0.8381, 0.1725, 0.6207], ["N", 0.1669, 0.6718, 0.6012], ["N", 0.3342, 0.0029, 0.6012], ["N", 0.1634, 0.162, 0.6023], ["N", 0.3351, 0.5019, 0.6016], ["N", 0.4961, 0.831, 0.6029], ["N", 0.4996, 0.3349, 0.6026], ["N", 0.6645, 0.6676, 0.6018], ["N", 0.8304, 0.0043, 0.6029], ["N", 0.6679, 0.1687, 0.6045], ["N", 0.8313, 0.5034, 0.6017], ["N", 0.9954, 0.8346, 0.6018], ["N", 0.0041, 0.3389, 0.6031], ["Ga", 0.1671, 0.6672, 0.559], ["Ga", 0.3338, 0.0006, 0.5588], ["Ga", 0.1659, 0.1653, 0.5592], ["Ga", 0.3341, 0.5009, 0.5591], ["Ga", 0.4991, 0.8326, 0.5597], ["Ga", 0.5003, 0.3338, 0.5596], ["Ga", 0.6664, 0.6667, 0.5592], ["Ga", 0.833, 0.0013, 0.56], ["Ga", 0.6677, 0.1672, 0.5605], ["Ga", 0.833, 0.5007, 0.5592], ["Ga", 0.9989, 0.8335, 0.5591], ["Ga", 0.0, 0.3337, 0.5599], ["N", 0.0, 0.5, 0.5451], ["N", 0.1667, 0.8333, 0.5451], ["N", 0.0, 0.0, 0.5451], ["N", 0.1667, 0.3333, 0.5451], ["N", 0.3333, 0.6667, 0.5451], ["N", 0.3333, 0.1667, 0.5451], ["N", 0.5, 0.5, 0.5451], ["N", 0.6667, 0.8333, 0.5451], ["N", 0.5, 0.0, 0.5451], ["N", 0.6667, 0.3333, 0.5451], ["N", 0.8333, 0.6667, 0.5451], ["N", 0.8333, 0.1667, 0.5451], ["Ga", 0.0, 0.5, 0.5021], ["Ga", 0.1667, 0.8333, 0.5021], ["Ga", 0.0, 0.0, 0.5021], ["Ga", 0.1667, 0.3333, 0.5021], ["Ga", 0.3333, 0.6667, 0.5021], ["Ga", 0.3333, 0.1667, 0.5021], ["Ga", 0.5, 0.5, 0.5021], ["Ga", 0.6667, 0.8333, 0.5021], ["Ga", 0.5, 0.0, 0.5021], ["Ga", 0.6667, 0.3333, 0.5021], ["Ga", 0.8333, 0.6667, 0.5021], ["Ga", 0.8333, 0.1667, 0.5021], ["N", 0.1667, 0.6667, 0.488], ["N", 0.3333, 1.0, 0.488], ["N", 0.1667, 0.1667, 0.488], ["N", 0.3333, 0.5, 0.488], ["N", 0.5, 0.8333, 0.488], ["N", 0.5, 0.3333, 0.488], ["N", 0.6667, 0.6667, 0.488], ["N", 0.8333, 1.0, 0.488], ["N", 0.6667, 0.1667, 0.488], ["N", 0.8333, 0.5, 0.488], ["N", 0.0, 0.8333, 0.488], ["N", 1.0, 0.3333, 0.488], ["Ga", 0.1667, 0.6667, 0.4451], ["Ga", 0.3333, 1.0, 0.4451], ["Ga", 0.1667, 0.1667, 0.4451], ["Ga", 0.3333, 0.5, 0.4451], ["Ga", 0.5, 0.8333, 0.4451], ["Ga", 0.5, 0.3333, 0.4451], ["Ga", 0.6667, 0.6667, 0.4451], ["Ga", 0.8333, 1.0, 0.4451], ["Ga", 0.6667, 0.1667, 0.4451], ["Ga", 0.8333, 0.5, 0.4451], ["Ga", 0.0, 0.8333, 0.4451], ["Ga", 1.0, 0.3333, 0.4451], ["N", 0.0, 0.5, 0.431], ["N", 0.1667, 0.8333, 0.431], ["N", 0.0, 0.0, 0.431], ["N", 0.1667, 0.3333, 0.431], ["N", 0.3333, 0.6667, 0.431], ["N", 0.3333, 0.1667, 0.431], ["N", 0.5, 0.5, 0.431], ["N", 0.6667, 0.8333, 0.431], ["N", 0.5, 0.0, 0.431], ["N", 0.6667, 0.3333, 0.431], ["N", 0.8333, 0.6667, 0.431], ["N", 0.8333, 0.1667, 0.431], ["Ga", 0.0, 0.5, 0.388], ["Ga", 0.1667, 0.8333, 0.388], ["Ga", 0.0, 0.0, 0.388], ["Ga", 0.1667, 0.3333, 0.388], ["Ga", 0.3333, 0.6667, 0.388], ["Ga", 0.3333, 0.1667, 0.388], ["Ga", 0.5, 0.5, 0.388], ["Ga", 0.6667, 0.8333, 0.388], ["Ga", 0.5, 0.0, 0.388], ["Ga", 0.6667, 0.3333, 0.388], ["Ga", 0.8333, 0.6667, 0.388], ["Ga", 0.8333, 0.1667, 0.388], ["N", 0.1667, 0.6667, 0.374], ["N", 0.3333, 1.0, 0.374], ["N", 0.1667, 0.1667, 0.374], ["N", 0.3333, 0.5, 0.374], ["N", 0.5, 0.8333, 0.374], ["N", 0.5, 0.3333, 0.374], ["N", 0.6667, 0.6667, 0.374], ["N", 0.8333, 1.0, 0.374], ["N", 0.6667, 0.1667, 0.374], ["N", 0.8333, 0.5, 0.374], ["N", 0.0, 0.8333, 0.374], ["N", 1.0, 0.3333, 0.374], ["H", 0.3333, 1.0, 0.3516], ["H", 0.1667, 0.1667, 0.3516], ["H", 0.3333, 0.5, 0.3516], ["H", 0.5, 0.8333, 0.3516], ["H", 0.6667, 0.6667, 0.3516], ["H", 0.6667, 0.1667, 0.3516], ["H", 0.8333, 0.5, 0.3516], ["H", 0.0, 0.8333, 0.3516], ["H", 1.0, 0.3333, 0.3516], ["Ga", 0.0004, 0.5004, 0.997], ["Ga", 0.165, 0.8281, 0.0062], ["Ga", 0.0023, 0.9968, 0.0007], ["Ga", 0.1649, 0.3309, 0.0016], ["Ga", 0.34, 0.6629, 0.9977], ["Ga", 0.3326, 0.1685, 0.0018], ["Ga", 0.4968, 0.4924, 0.9977], ["Ga", 0.6785, 0.8338, 0.9966], ["Ga", 0.5049, 0.9993, 0.0058], ["Ga", 0.6662, 0.3338, 0.9982], ["Ga", 0.83, 0.661, 0.998], ["Ga", 0.8336, 0.1636, 0.9984], ["N", 0.1722, 0.6649, 0.0133], ["N", 0.3344, 0.9975, 0.0137], ["N", 0.1647, 0.1639, 0.0156], ["N", 0.3335, 0.4961, 0.0142], ["N", 0.5076, 0.833, 0.0125], ["N", 0.5013, 0.3306, 0.0148], ["N", 0.665, 0.6622, 0.0129], ["N", 0.837, 0.9994, 0.0139], ["N", 0.6683, 0.1682, 0.0139], ["N", 0.8345, 0.4987, 0.0131], ["N", 0.998, 0.8272, 0.0145], ["N", 0.9973, 0.3331, 0.0133], ["Ga", 0.1671, 0.6638, 0.0569], ["Ga", 0.3337, 0.0011, 0.0582], ["Ga", 0.1658, 0.1667, 0.0576], ["Ga", 0.3341, 0.4991, 0.0566], ["Ga", 0.5015, 0.8311, 0.0566], ["Ga", 0.5014, 0.3347, 0.0568], ["Ga", 0.6661, 0.6656, 0.0557], ["Ga", 0.8332, 0.9998, 0.0564], ["Ga", 0.669, 0.1695, 0.0571], ["Ga", 0.8337, 0.5002, 0.0559], ["Ga", 0.9974, 0.8321, 0.0576], ["Ga", 0.9993, 0.3334, 0.0562], ["N", 0.0, 0.5, 0.0711], ["N", 0.1667, 0.8333, 0.0711], ["N", 0.0, 0.0, 0.0711], ["N", 0.1667, 0.3333, 0.0711], ["N", 0.3333, 0.6667, 0.0711], ["N", 0.3333, 0.1667, 0.0711], ["N", 0.5, 0.5, 0.0711], ["N", 0.6667, 0.8333, 0.0711], ["N", 0.5, 0.0, 0.0711], ["N", 0.6667, 0.3333, 0.0711], ["N", 0.8333, 0.6667, 0.0711], ["N", 0.8333, 0.1667, 0.0711], ["Ga", 0.0, 0.5, 0.1141], ["Ga", 0.1667, 0.8333, 0.1141], ["Ga", 0.0, 0.0, 0.1141], ["Ga", 0.1667, 0.3333, 0.1141], ["Ga", 0.3333, 0.6667, 0.1141], ["Ga", 0.3333, 0.1667, 0.1141], ["Ga", 0.5, 0.5, 0.1141], ["Ga", 0.6667, 0.8333, 0.1141], ["Ga", 0.5, 0.0, 0.1141], ["Ga", 0.6667, 0.3333, 0.1141], ["Ga", 0.8333, 0.6667, 0.1141], ["Ga", 0.8333, 0.1667, 0.1141], ["N", 0.1667, 0.6667, 0.1281], ["N", 0.3333, 1.0, 0.1281], ["N", 0.1667, 0.1667, 0.1281], ["N", 0.3333, 0.5, 0.1281], ["N", 0.5, 0.8333, 0.1281], ["N", 0.5, 0.3333, 0.1281], ["N", 0.6667, 0.6667, 0.1281], ["N", 0.8333, 1.0, 0.1281], ["N", 0.6667, 0.1667, 0.1281], ["N", 0.8333, 0.5, 0.1281], ["N", 0.0, 0.8333, 0.1281], ["N", 1.0, 0.3333, 0.1281], ["Ga", 0.1667, 0.6667, 0.1711], ["Ga", 0.3333, 1.0, 0.1711], ["Ga", 0.1667, 0.1667, 0.1711], ["Ga", 0.3333, 0.5, 0.1711], ["Ga", 0.5, 0.8333, 0.1711], ["Ga", 0.5, 0.3333, 0.1711], ["Ga", 0.6667, 0.6667, 0.1711], ["Ga", 0.8333, 1.0, 0.1711], ["Ga", 0.6667, 0.1667, 0.1711], ["Ga", 0.8333, 0.5, 0.1711], ["Ga", 0.0, 0.8333, 0.1711], ["Ga", 1.0, 0.3333, 0.1711], ["N", 0.0, 0.5, 0.1852], ["N", 0.1667, 0.8333, 0.1852], ["N", 0.0, 0.0, 0.1852], ["N", 0.1667, 0.3333, 0.1852], ["N", 0.3333, 0.6667, 0.1852], ["N", 0.3333, 0.1667, 0.1852], ["N", 0.5, 0.5, 0.1852], ["N", 0.6667, 0.8333, 0.1852], ["N", 0.5, 0.0, 0.1852], ["N", 0.6667, 0.3333, 0.1852], ["N", 0.8333, 0.6667, 0.1852], ["N", 0.8333, 0.1667, 0.1852], ["Ga", 0.0, 0.5, 0.2281], ["Ga", 0.1667, 0.8333, 0.2281], ["Ga", 0.0, 0.0, 0.2281], ["Ga", 0.1667, 0.3333, 0.2281], ["Ga", 0.3333, 0.6667, 0.2281], ["Ga", 0.3333, 0.1667, 0.2281], ["Ga", 0.5, 0.5, 0.2281], ["Ga", 0.6667, 0.8333, 0.2281], ["Ga", 0.5, 0.0, 0.2281], ["Ga", 0.6667, 0.3333, 0.2281], ["Ga", 0.8333, 0.6667, 0.2281], ["Ga", 0.8333, 0.1667, 0.2281], ["N", 0.1667, 0.6667, 0.2422], ["N", 0.3333, 1.0, 0.2422], ["N", 0.1667, 0.1667, 0.2422], ["N", 0.3333, 0.5, 0.2422], ["N", 0.5, 0.8333, 0.2422], ["N", 0.5, 0.3333, 0.2422], ["N", 0.6667, 0.6667, 0.2422], ["N", 0.8333, 1.0, 0.2422], ["N", 0.6667, 0.1667, 0.2422], ["N", 0.8333, 0.5, 0.2422], ["N", 0.0, 0.8333, 0.2422], ["N", 1.0, 0.3333, 0.2422], ["H", 0.3333, 1.0, 0.2646], ["H", 0.1667, 0.1667, 0.2646], ["H", 0.3333, 0.5, 0.2646], ["H", 0.5, 0.8333, 0.2646], ["H", 0.6667, 0.6667, 0.2646], ["H", 0.6667, 0.1667, 0.2646], ["H", 0.8333, 0.5, 0.2646], ["H", 0.0, 0.8333, 0.2646], ["H", 1.0, 0.3333, 0.2646], ["O", 0.4558, 0.4565, 0.8211], ["Pr", 0.0558, 0.3916, 0.6798], ["O", 0.6586, 0.341, 0.9584], ["Ti", 0.4902, 0.2946, 0.9349], ["O", 0.3414, 0.1642, 0.6572], ["O", 0.3752, 0.2086, 0.8586], ["O", 0.9709, 0.3539, 0.8316], ["Pr", 0.7748, 0.7299, 0.7538], ["O", 0.2056, 0.3249, 0.6545], ["O", 0.7058, 0.0772, 0.8963], ["O", 0.2971, 0.6288, 0.6568], ["O", 0.2795, 0.2529, 0.9136], ["O", 0.458, 0.9731, 0.6563], ["O", 0.7175, 0.8484, 0.7128], ["Ti", 0.819, 0.8432, 0.6783], ["O", 0.4687, 0.1394, 0.9193], ["O", 0.3424, 0.4639, 0.7074], ["O", 0.5108, 0.7598, 0.8299], ["Ti", 0.0533, 0.7737, 0.8717], ["O", 0.9529, 0.9758, 0.6573], ["O", 0.1453, 0.3073, 0.961], ["O", 0.8896, 0.6737, 0.8471], ["O", 0.3683, 0.6361, 0.8975], ["Pr", 0.1462, 0.1687, 0.8708], ["O", 0.6085, 0.0597, 0.8256], ["O", 0.4989, 0.3541, 0.7042], ["Pr", 0.8368, 0.4994, 0.9228], ["O", 0.0284, 0.9838, 0.961], ["O", 0.8474, 0.5531, 0.7663], ["Ti", 0.8421, 0.1367, 0.9216], ["O", 0.6611, 0.8174, 0.6566], ["O", 0.0552, 0.5786, 0.8808], ["O", 0.6858, 0.3796, 0.6571], ["O", 0.4875, 0.4658, 0.9583], ["O", 0.8137, 0.6809, 0.6577], ["O", 0.7955, 0.3768, 0.8702], ["O", 0.4113, 0.0852, 0.7097], ["Ti", 0.5855, 0.1657, 0.797], ["Pr", 0.7114, 0.0387, 0.7365], ["O", 0.002, 0.5342, 0.655], ["O", 0.5992, 0.413, 0.9064], ["Ti", 0.8808, 0.8292, 0.9347], ["O", 0.1027, 0.6517, 0.8122], ["Pr", 0.0478, 0.2481, 0.7918], ["O", 0.5168, 0.5887, 0.7613], ["O", 0.7667, 0.7694, 0.9052], ["O", 0.9595, 0.0895, 0.7502], ["Pr", 0.1804, 0.9037, 0.8043], ["Ti", 0.0835, 0.0407, 0.7323], ["O", 0.2476, 0.3376, 0.7623], ["Ti", 0.3573, 0.9196, 0.736], ["Ti", 0.3214, 0.307, 0.6804], ["O", 0.1598, 0.8665, 0.6539], ["Pr", 0.2815, 0.65, 0.8545], ["O", 0.1995, 0.1813, 0.7063], ["O", 0.5202, 0.0813, 0.7574], ["O", 0.953, 0.8496, 0.7933], ["O", 0.7532, 0.5948, 0.71], ["Ti", 0.6483, 0.4892, 0.6784], ["O", 0.0479, 0.9267, 0.8513], ["O", 0.835, 0.9735, 0.833], ["Pr", 0.4674, 0.7011, 0.6894], ["O", 0.2, 0.2017, 0.8188], ["Ti", 0.6619, 0.926, 0.8183], ["O", 0.494, 0.3187, 0.7596], ["Ti", 0.3234, 0.9881, 0.6736], ["O", 0.7955, 0.1323, 0.9598], ["O", 0.3898, 0.1035, 0.8038], ["O", 0.6765, 0.9215, 0.7794], ["O", 0.8757, 0.2066, 0.6595], ["O", 0.6958, 0.7047, 0.8082], ["Pr", 0.5442, 0.6498, 0.9263], ["O", 0.36, 0.6524, 0.9589], ["O", 0.7207, 0.8308, 0.9578], ["O", 0.1867, 0.9966, 0.7544], ["O", 0.9656, 0.8742, 0.7128], ["O", 0.9294, 0.3268, 0.9129], ["Ti", 0.9725, 0.387, 0.8714], ["O", 0.9913, 0.0946, 0.9146], ["Ti", 0.4016, 0.4134, 0.7433], ["Ti", 0.3918, 0.2594, 0.8217], ["O", 0.2629, 0.7911, 0.7669], ["O", 0.2978, 0.5712, 0.802], ["O", 0.5042, 0.4994, 0.658], ["O", 0.0127, 0.7885, 0.9098], ["O", 0.6047, 0.3104, 0.8205], ["Ti", 0.1599, 0.1666, 0.943], ["O", 0.7237, 0.2844, 0.7245], ["O", 0.2386, 0.8398, 0.7045], ["O", 0.1393, 0.3816, 0.8763], ["O", 0.0365, 0.4418, 0.7698], ["O", 0.8433, 0.6715, 0.9574], ["Ti", 0.5412, 0.2381, 0.7306], ["O", 0.0146, 0.525, 0.9577], ["O", 0.4786, 0.8672, 0.7242], ["O", 0.314, 0.1698, 0.9626], ["Pr", 0.0051, 0.6887, 0.6898], ["Ti", 0.4998, 0.6111, 0.8033], ["Ti", 0.1808, 0.6116, 0.7828], ["O", 0.9914, 0.5019, 0.7174], ["Pr", 0.5748, 0.1836, 0.8753], ["O", 0.769, 0.2699, 0.7806], ["Ti", 0.8716, 0.8219, 0.8283], ["Pr", 0.1767, 0.4957, 0.928], ["O", 0.2295, 0.8354, 0.8574], ["Ti", 0.8729, 0.424, 0.7488], ["Pr", 0.8468, 0.4726, 0.8192]]}, "definitions": "The barrier for holes is the channel's valence edge less the insulator's, and that for electrons is the insulator's conduction edge less the channel's. By our own rule, the glass's valence edge passes over one filled level for every 20 anions, which in oxides usually puts it 0.2 to 0.7 eV under the highest, and with nitrogen can put it further. Its conduction edge passes over up to as many empty levels that are spread over fewer than ten atoms.", "run_times": ["r²SCAN and HSE06 on the channel's crystal in our DFT code (4 atoms): 11 s on 16 vCPUs (Intel Xeon).", "melt, quench and vibrations of the glass with PET-MAD, 6 runs (98 atoms): 2,115 to 2,864 s each on 4 vCPUs (AMD EPYC).", "r²SCAN relaxation of the glass in our DFT code, 6 runs (98 atoms): 189 to 895 s each on 16 vCPUs (AMD EPYC).", "levels of the glass in our DFT code, once with HSE06 and twice with dielectric-dependent PBE0, 6 runs (98 atoms): 251 to 770 s each on 16 vCPUs (AMD EPYC, Intel Xeon).", "melt and quench of the insulator on the channel with PET-MAD, 10 runs (275 atoms): 1,199 to 3,864 s each on 16 vCPUs (AMD EPYC).", "r²SCAN relaxation of the stack in our DFT code, 10 runs (365 atoms): 576 to 1,372 s each on 16 vCPUs (AMD EPYC, Intel Xeon)."]}